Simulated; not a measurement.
{"molecule": "HfF3Cl", "what": "How chlorotrifluorohafnium ionises, takes up an electron and breaks into ions, in the gas", "formula": "ClF3Hf", "about": "Each species is calculated as one molecule in vacuum, in its lowest form found. Molecules are chosen to fill series, and some have never been made.", "series": ["The ions of MF3Cl, in the gas", "The ions of HfClX3, in the gas", "The ions of HfF3X, in the gas", "The ions of HfFₙCl, in the gas", "The ions of HfF₄₋ₙClₙ, in the gas", "Ions by the loss of F from MF3Cl, in the gas", "Ions by the loss of X from HfClX3, in the gas", "Ions by the loss of F from HfF3X, in the gas", "Ions by the loss of F from HfFₙCl, in the gas", "Ions by the loss of F from HfF₄₋ₙClₙ, in the gas", "Ions by the loss of Cl from MF3Cl, in the gas", "Ions by the loss of Cl from HfClX3, in the gas", "Ions by the loss of X from HfF3X, in the gas", "Ions by the loss of Cl from HfFₙCl, in the gas", "Ions by the loss of Cl from HfF₄₋ₙClₙ, in the gas"], "method": {"program": "PySCF 2.15.1, with density fitting. Our own code converges most of its orbitals, by direct minimisation, moves the atoms, and does some of its sums in a faster order.", "structures": "Relaxed in ωB97X-D3(BJ) and def2-TZVP (def2-SVP on C and H past 12 atoms), with core potentials beyond Kr, and with diffuse s and p functions for an anion. Differences of its forces gave the harmonic vibrations. Hirshfeld's charges and spins rest on spherical, spin-restricted Hartree–Fock atoms in their ground configurations, with fractional fillings.", "search": "A neutral's shapes, conformers and spins were searched with the learned potential OrbMol-v2, and then with DFT. Each ion was relaxed in its likely spins, first in def2-SVP, from the neutral's structure, from forms that the potential proposed and, with up to 8 atoms, from stretched and bent ones. It's the lowest form that any start reached, even if its bonds changed. Other isomers weren't searched for, and may lie lower.", "energies": "Differences of single points on those structures, with all electrons and scalar relativity (X2C), in x2c-TZVPPall with diffuse s, p and d functions (on H, x2c-TZVPall with a diffuse s). Each electronic state is the lowest found in ωB97X-D3(BJ), and the other methods start from it. Open shells are unrestricted, and so is a singlet where that was found to lower it. The main method is ωB97M-V, whose VV10 term is added after convergence, and B2GP-PLYP is a double hybrid. Each species has the spin that is lowest in ωB97M-V, unless all three other functionals put another lower. PBE0, and r²SCAN more so, tend to spread a hole or an extra electron too widely, which makes such ions too stable. An anion counts only if it holds its electron, in ωB97M-V and at its own structure, since the energy of one that doesn't depends on the basis.", "CCSD(T)": "On BHandHLYP's determinant of the same state, in x2c-QZVPPall with diffuse s to f functions (on H, x2c-TZVPPall with diffuse s and p). The empty orbitals are cut to the natural ones with fillings over about 10⁻⁴, and MP2 adds the rest. The valence is correlated, with the outer core of groups 1 to 12 and the filled d shell of groups 13 and 14. It isn't extrapolated to a complete basis.", "shared_terms": "Every method's value includes the same spin–orbit shift, from two-component X2C with Boettger's screening, in a split-valence basis, with 30% exact and 70% non-collinear Slater exchange, whose spin part is scaled where a transition metal's spin would otherwise change. In tests that scaling itself lowered a state by up to 0.14 eV (2% of an ionisation energy), and which states had it isn't recorded. The shift can also miss much of a degenerate level's lowering, which matters most in small radicals of heavy metals. Adiabatic values and thresholds are for 0 K, with the same unscaled zero-point energies. Vertical ones have none. An affinity is positive where the anion lies below the neutral.", "neutrals_whose_search_was_refined_in_PBE0-D3(BJ)_in_dft": ["HfF3Cl", "HfF2Cl", "HfF3"]}, "checks_against_measurements": ["On 24 measured vertical ionisation energies of transition metals' compounds (d⁰ and d¹⁰ halides and oxides, metallocenes and two carbonyls), ωB97M-V is off by a mean of 0.22 eV (2.3%), which passes the limit of 5% that was set beforehand, as do its trends. It had no case like this one, so this counts as unchecked.", "On 23 measured adiabatic ionisation energies of transition metals' compounds (small oxides, carbonyls, Cp compounds and three monofluorides), ωB97M-V is off by a mean of 0.22 eV (2.9%), which passes the limit of 5% that was set beforehand, as do its trends. It had no case like this one, so this counts as unchecked.", "On 36 measured adiabatic electron affinities of transition metals' compounds (mostly oxides and carbonyls, with only two halides), ωB97M-V is off by a mean of 0.20 eV (9.8%), which passes the limit of 12% that was set beforehand, as do its trends. It had no case like this one, so this counts as unchecked.", "On 14 measured vertical detachment energies (two thirds of them of metal halides' closed-shell anions), ωB97M-V is off by a mean of 0.13 eV (2.7%), but that is too few to judge. It gave no value for 1 more. Its mean signed error is -2.0%, and its largest is 0.22 eV. Its differences between related molecules are 17% off, and 5 of the 5 that are clearly not zero have the right sign. The other methods' mean errors are PBE0-D3(BJ) 11.1% on 14, r²SCAN-D4 15.0% on 14, B2GP-PLYP-D3(BJ) 5.4% on 14, CCSD(T) 1.2% on 14.", "On 16 measured thresholds of dissociative ionisation (of halomethanes, three hydrides and three carbonyls), ωB97M-V is off by a mean of 0.25 eV (2.1%), which passes the limit of 3% that was set beforehand, as do its trends. It had no case like this one, so this counts as unchecked.", "Vertical affinities and the other thresholds have no check of their own."], "check_of_the_search": "120 of these molecules, of up to 25 atoms, were drawn at random and calculated again from other starts, with twice the search. Of 63 main-group ones, 59 kept their ionisation energies and adiabatic affinity within 0.05 eV (about 0.5% of an ionisation energy), and in 1 a value changed by over 0.2 eV or only one search found the ion. Of 57 with a transition metal, 54 kept their ionisation energies and adiabatic affinity within 0.05 eV (about 0.5% of an ionisation energy), and in none a value changed by over 0.2 eV or only one search found the ion.", "check_in_a_second_code": "Psi4 1.11 repeated ωB97M-V's single points for 56 small molecules drawn at random, from its own first guess and with no search for the electronic state. Of 99 adiabatic ionisation energies and affinities, 88 agree within 0.02 eV (about 0.2% of an ionisation energy, or 1% of an affinity), and 9 differ by over 0.1 eV. In 8 of those Psi4's total energies are the higher, as they would be if it stopped in a higher state. The median difference is 0.3 meV. ", "ionisation": {"vertical_ionisation_energy": {"eV": {"ωB97M-V": 12.64, "PBE0-D3(BJ)": 12.55, "r²SCAN-D4": 12.42, "B2GP-PLYP-D3(BJ)": 12.61, "CCSD(T)": 12.66}, "agreement": "They agree on its sign, and span 0.24 eV (2% of ωB97M-V's).", "of_which_eV": {"spin–orbit": -0.05}}, "adiabatic_ionisation_energy": {"eV": {"ωB97M-V": 12.06, "PBE0-D3(BJ)": 12.02, "r²SCAN-D4": 12.04, "B2GP-PLYP-D3(BJ)": 12.03, "CCSD(T)": 12.06}, "agreement": "They agree on its sign, and span 0.04 eV (0% of ωB97M-V's).", "of_which_eV": {"zero-point": -0.01, "spin–orbit": -0.04}}, "the_ion's_relaxation_from_the_neutral's_structure_in_ωB97M-V_eV": -0.58, "the_orbital_that_is_emptied_in_ωB97M-V": {"percent_on": {"Cl 3p": 91, "Hf 5d": 4}, "rms_radius_Å": 1.3, "without_that_electron_it_is_a": "doublet"}}, "attachment": {"adiabatic_electron_affinity": {"eV": {"ωB97M-V": 0.62, "PBE0-D3(BJ)": 0.63, "r²SCAN-D4": 0.65, "B2GP-PLYP-D3(BJ)": 0.62, "CCSD(T)": 0.64}, "agreement": "They agree on its sign, and span 0.03 eV (5% of ωB97M-V's).", "of_which_eV": {"zero-point": 0.04, "spin–orbit": -0.04}}, "anion's_vertical_detachment_energy": {"eV": {"ωB97M-V": 2.22, "PBE0-D3(BJ)": 2.3, "r²SCAN-D4": 2.33, "B2GP-PLYP-D3(BJ)": 2.23, "CCSD(T)": 2.21}, "agreement": "They agree on its sign, and span 0.12 eV (5% of ωB97M-V's).", "of_which_eV": {"spin–orbit": 0.01}}, "the_extra_electron's_orbital_in_the_relaxed_anion_in_ωB97M-V": {"percent_on": {"Hf 5d": 52, "Hf 6s": 37, "beyond the free atoms' filled and partly filled shells": 6}, "rms_radius_Å": 1.8, "without_that_electron_it_is_a": "singlet"}, "notes": ["At the neutral's structure, HfF3Cl⁻ isn't bound in these calculations, so no vertical affinity is given."]}, "breaking": {"a_threshold_is": "The least energy that an electron has to bring, for two parts at rest in their lowest forms. An ion can appear later than that, since no barrier or rate of breaking is calculated, and attachment happens only at the molecule's resonances, which aren't calculated either. A negative threshold means that the step gives out energy. To break a bond into neutrals or an ion pair, an electron usually has to excite the molecule first, which can take several eV more than the energy given. Only the breaks that are listed were calculated, and another, such as one within a ligand or the loss of H2 or HX, may need less.", "breaks": [{"parts": [{"species": "HfF2Cl", "name": "chlorodifluorohafnium", "spins": {"HfF2Cl": "doublet", "HfF2Cl⁺": "singlet", "HfF2Cl⁻": "singlet"}, "in_ωB97M-V_eV": {"adiabatic ionisation energy": 7.93, "adiabatic electron affinity": 1.29}}, {"species": "F", "name": "fluorine atom", "spins": {"F": "doublet", "F⁺": "triplet", "F⁻": "singlet"}, "in_ωB97M-V_eV": {"adiabatic ionisation energy": 17.43, "adiabatic electron affinity": 3.34}}], "thresholds": [{"bond dissociation energy at 0 K": "HfF3Cl → HfF2Cl + F", "eV": {"ωB97M-V": 6.91, "PBE0-D3(BJ)": 6.75, "r²SCAN-D4": 6.89, "B2GP-PLYP-D3(BJ)": 6.9, "CCSD(T)": 6.93}, "agreement": "They agree on its sign, and span 0.18 eV (3% of ωB97M-V's).", "of_which_eV": {"zero-point": -0.07, "spin–orbit": 0.04}}, {"dissociative ionisation": "e⁻ + HfF3Cl → HfF2Cl⁺ + F + 2 e⁻", "eV": {"ωB97M-V": 14.84, "PBE0-D3(BJ)": 14.7, "r²SCAN-D4": 14.85, "B2GP-PLYP-D3(BJ)": 14.86, "CCSD(T)": 14.89}, "agreement": "They agree on its sign, and span 0.19 eV (1% of ωB97M-V's).", "of_which_eV": {"zero-point": -0.05, "spin–orbit": 0.01}, "dissociation_energy_of_HfF3Cl⁺_into_these_in_ωB97M-V_eV": 2.78}, {"dissociative ionisation": "e⁻ + HfF3Cl → HfF2Cl + F⁺ + 2 e⁻", "eV": {"ωB97M-V": 24.34, "PBE0-D3(BJ)": 24.18, "r²SCAN-D4": 24.42, "B2GP-PLYP-D3(BJ)": 24.27, "CCSD(T)": 24.25}, "agreement": "They agree on its sign, and span 0.24 eV (1% of ωB97M-V's).", "of_which_eV": {"zero-point": -0.07, "spin–orbit": 0.04}, "dissociation_energy_of_HfF3Cl⁺_into_these_in_ωB97M-V_eV": 12.28}, {"dissociative attachment": "e⁻ + HfF3Cl → HfF2Cl⁻ + F", "eV": {"ωB97M-V": 5.62, "PBE0-D3(BJ)": 5.58, "r²SCAN-D4": 5.83, "B2GP-PLYP-D3(BJ)": 5.62, "CCSD(T)": 5.54}, "agreement": "They agree on its sign, and span 0.29 eV (5% of ωB97M-V's).", "of_which_eV": {"zero-point": -0.09, "spin–orbit": 0.05}, "dissociation_energy_of_HfF3Cl⁻_into_these_in_ωB97M-V_eV": 6.24}, {"dissociative attachment": "e⁻ + HfF3Cl → HfF2Cl + F⁻", "eV": {"ωB97M-V": 3.58, "PBE0-D3(BJ)": 3.53, "r²SCAN-D4": 3.61, "B2GP-PLYP-D3(BJ)": 3.54, "CCSD(T)": 3.58}, "agreement": "They agree on its sign, and span 0.08 eV (2% of ωB97M-V's).", "of_which_eV": {"zero-point": -0.07, "spin–orbit": 0.04}, "dissociation_energy_of_HfF3Cl⁻_into_these_in_ωB97M-V_eV": 4.2}, {"ion pair": "e⁻ + HfF3Cl → HfF2Cl⁺ + F⁻ + e⁻", "eV": {"ωB97M-V": 11.51, "PBE0-D3(BJ)": 11.48, "r²SCAN-D4": 11.57, "B2GP-PLYP-D3(BJ)": 11.51, "CCSD(T)": 11.54}, "agreement": "They agree on its sign, and span 0.09 eV (1% of ωB97M-V's).", "of_which_eV": {"zero-point": -0.05, "spin–orbit": 0.02}}]}, {"parts": [{"species": "HfF3", "name": "hafnium trifluoride", "spins": {"HfF3": "doublet", "HfF3⁺": "singlet", "HfF3⁻": "singlet"}, "in_ωB97M-V_eV": {"adiabatic ionisation energy": 7.99, "adiabatic electron affinity": 1.24}}, {"species": "Cl", "name": "chlorine atom", "spins": {"Cl": "doublet", "Cl⁺": "triplet", "Cl⁻": "singlet"}, "in_ωB97M-V_eV": {"adiabatic ionisation energy": 12.99, "adiabatic electron affinity": 3.59}}], "thresholds": [{"bond dissociation energy at 0 K": "HfF3Cl → HfF3 + Cl", "eV": {"ωB97M-V": 5.33, "PBE0-D3(BJ)": 5.23, "r²SCAN-D4": 5.31, "B2GP-PLYP-D3(BJ)": 5.3, "CCSD(T)": 5.29}, "agreement": "They agree on its sign, and span 0.10 eV (2% of ωB97M-V's).", "of_which_eV": {"zero-point": -0.05, "spin–orbit": 0.0}}, {"dissociative ionisation": "e⁻ + HfF3Cl → HfF3⁺ + Cl + 2 e⁻", "eV": {"ωB97M-V": 13.33, "PBE0-D3(BJ)": 13.28, "r²SCAN-D4": 13.36, "B2GP-PLYP-D3(BJ)": 13.35, "CCSD(T)": 13.32}, "agreement": "They agree on its sign, and span 0.08 eV (1% of ωB97M-V's).", "of_which_eV": {"zero-point": -0.03, "spin–orbit": -0.04}, "dissociation_energy_of_HfF3Cl⁺_into_these_in_ωB97M-V_eV": 1.27}, {"dissociative ionisation": "e⁻ + HfF3Cl → HfF3 + Cl⁺ + 2 e⁻", "eV": {"ωB97M-V": 18.32, "PBE0-D3(BJ)": 18.21, "r²SCAN-D4": 18.34, "B2GP-PLYP-D3(BJ)": 18.19, "CCSD(T)": 18.19}, "agreement": "They agree on its sign, and span 0.15 eV (1% of ωB97M-V's).", "of_which_eV": {"zero-point": -0.05, "spin–orbit": 0.02}, "dissociation_energy_of_HfF3Cl⁺_into_these_in_ωB97M-V_eV": 6.26}, {"dissociative attachment": "e⁻ + HfF3Cl → HfF3⁻ + Cl", "eV": {"ωB97M-V": 4.09, "PBE0-D3(BJ)": 4.11, "r²SCAN-D4": 4.29, "B2GP-PLYP-D3(BJ)": 4.07, "CCSD(T)": 3.96}, "agreement": "They agree on its sign, and span 0.33 eV (8% of ωB97M-V's).", "of_which_eV": {"zero-point": -0.07, "spin–orbit": 0.01}, "dissociation_energy_of_HfF3Cl⁻_into_these_in_ωB97M-V_eV": 4.71}, {"dissociative attachment": "e⁻ + HfF3Cl → HfF3 + Cl⁻", "eV": {"ωB97M-V": 1.75, "PBE0-D3(BJ)": 1.71, "r²SCAN-D4": 1.74, "B2GP-PLYP-D3(BJ)": 1.79, "CCSD(T)": 1.76}, "agreement": "They agree on its sign, and span 0.08 eV (5% of ωB97M-V's).", "of_which_eV": {"zero-point": -0.05, "spin–orbit": 0.04}, "dissociation_energy_of_HfF3Cl⁻_into_these_in_ωB97M-V_eV": 2.36}, {"ion pair": "e⁻ + HfF3Cl → HfF3⁺ + Cl⁻ + e⁻", "eV": {"ωB97M-V": 9.74, "PBE0-D3(BJ)": 9.76, "r²SCAN-D4": 9.79, "B2GP-PLYP-D3(BJ)": 9.85, "CCSD(T)": 9.79}, "agreement": "They agree on its sign, and span 0.11 eV (1% of ωB97M-V's).", "of_which_eV": {"zero-point": -0.03, "spin–orbit": 0.0}}]}], "notes": ["In ωB97M-V the lowest dissociative ionisation here is e⁻ + HfF3Cl → HfF3⁺ + Cl + 2 e⁻, at 13.33 eV. It's the lowest in the other methods too.", "In ωB97M-V the lowest dissociative attachment here is e⁻ + HfF3Cl → HfF3 + Cl⁻, at 1.75 eV. It's the lowest in the other methods too."]}, "structures": [{"species": "HfF3Cl", "spin": "singlet", "in_ωB97X-D3(BJ)": {"parts": [{"part": "Hf", "count": 1, "Hirshfeld_charge_e": 0.96}, {"part": "F", "count": 3, "distances_Å": {"Hf–F": 1.897}, "Hirshfeld_charge_e": -0.26}, {"part": "Cl", "count": 1, "distances_Å": {"Hf–Cl": 2.338}, "Hirshfeld_charge_e": -0.19}], "angles_degrees": {"Cl–Hf–F": [110], "F–Hf–F": [109]}, "zero_point_energy_eV": 0.194, "harmonic_wavenumbers_cm⁻¹": "126 128 165 168 172 399 653 653 674", "atoms_Å": "Hf 0.000 0.000 0.000; F 1.398 -1.032 -0.761; F 0.599 1.791 0.179; F -0.396 -0.683 1.725; Cl -1.900 -0.085 -1.359"}}, {"species": "HfF3Cl⁺", "spin": "doublet", "⟨S²⟩_in_ωB97M-V": 0.75, "starts_relaxed": {"by the learned potential": 22, "by DFT": 9}, "in_ωB97X-D3(BJ)": {"parts": [{"part": "Hf", "count": 1, "Hirshfeld_charge_e": 1.19, "Hirshfeld_spin": 0.03}, {"part": "F", "count": 3, "distances_Å": {"Hf–F": 1.864}, "Hirshfeld_charge_e": -0.2, "Hirshfeld_spin": 0.01}, {"part": "Cl", "count": 1, "distances_Å": {"Hf–Cl": 2.641}, "Hirshfeld_charge_e": 0.42, "Hirshfeld_spin": 0.96}], "angles_degrees": {"Cl–Hf–F": [99, 107, 108], "F–Hf–F": [113, 114]}, "zero_point_energy_eV": 0.182, "harmonic_wavenumbers_cm⁻¹": "53 57 103 157 173 240 708 711 726", "atoms_Å": "Hf 0.000 0.000 0.000; F 0.723 -1.138 -1.287; F 0.330 1.806 -0.310; F 0.336 -0.523 1.756; Cl -2.559 -0.422 -0.497"}}, {"species": "HfF3Cl⁻", "spin": "doublet", "⟨S²⟩_in_ωB97M-V": 0.75, "starts_relaxed": {"by the learned potential": 22, "by DFT": 9}, "in_ωB97X-D3(BJ)": {"parts": [{"part": "Hf", "count": 1, "Hirshfeld_charge_e": 0.44, "Hirshfeld_spin": 0.9}, {"part": "F", "count": 3, "distances_Å": {"Hf–F": 1.966}, "Hirshfeld_charge_e": -0.35, "Hirshfeld_spin": 0.02}, {"part": "Cl", "count": 1, "distances_Å": {"Hf–Cl": 2.47}, "Hirshfeld_charge_e": -0.39, "Hirshfeld_spin": 0.04}], "angles_degrees": {"Cl–Hf–F": [93, 154], "F–Hf–F": [94, 146]}, "zero_point_energy_eV": 0.159, "harmonic_wavenumbers_cm⁻¹": "57 84 121 158 202 295 536 537 569", "atoms_Å": "Hf 0.000 0.000 0.000; F 1.825 -0.728 -0.049; F 0.571 1.834 -0.438; F -0.609 -1.237 1.407; Cl -2.282 0.350 -0.879"}}], "run_times": ["ωB97X-D3(BJ) relaxations of a neutral species, with its vibrations, and its single points in four functionals and with spin–orbit coupling, and its ions at that structure, its Hartree–Fock orbitals and its dipole in small fields, in PySCF (5 atoms): 364 s on 8 vCPUs (AMD EPYC).", "CCSD(T) in a quadruple-zeta basis, in PySCF, 17 runs (4 to 5 atoms): 70 to 1,108 s each on 16 vCPUs (AMD EPYC, Intel Xeon).", "search over the ions' shapes, conformers and spins, with the learned potential OrbMol-v2, 3 runs (4 to 5 atoms): 19 to 23 s each on 4 vCPUs (AMD EPYC).", "ωB97X-D3(BJ) relaxations of a cation, with its vibrations, and its single points in four functionals and with spin–orbit coupling, in PySCF (5 atoms): 436 s on 8 vCPUs (AMD EPYC).", "ωB97X-D3(BJ) relaxations of an anion, with its vibrations, and its single points in four functionals and with spin–orbit coupling, in PySCF (5 atoms): 445 s on 8 vCPUs (AMD EPYC).", "ωB97X-D3(BJ) relaxations of a neutral species, with its vibrations, and its single points in four functionals and with spin–orbit coupling, and its ions at that structure, its Hartree–Fock orbitals and its dipole in small fields, in PySCF, 4 runs (1 to 4 atoms): 14 to 460 s each on 4 vCPUs (AMD EPYC).", "ωB97X-D3(BJ) relaxations of a cation, with its vibrations, and its single points in four functionals and with spin–orbit coupling, in PySCF, 4 runs (1 to 4 atoms): 10 to 298 s each on 4 vCPUs (AMD EPYC, Intel Xeon).", "ωB97X-D3(BJ) relaxations of an anion, with its vibrations, and its single points in four functionals and with spin–orbit coupling, in PySCF, 4 runs (1 to 4 atoms): 13 to 452 s each on 4 vCPUs (AMD EPYC).", "CCSD(T) in a quadruple-zeta basis, in PySCF, 6 runs (1 atoms): 6 to 10 s each on 4 vCPUs (AMD EPYC)."]}